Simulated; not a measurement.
{"formula": "SrCa2WO6", "space_group": "R3", "property": "electric field gradients and quadrupole couplings", "method": {"name": "r²SCAN", "program": "dft", "known_error": "In our tests on 74 crystals, 83 quadrupole couplings of various elements lay typically 10% from the measured ones, and within 25% four times in five, though small ones can be far off."}, "notes": ["The gradients are for atoms at rest. Vzz is the tensor's principal value of largest size. A coupling is the size of eQVzz/h, for the isotope's tabulated quadrupole moment Q (Stone, IAEA, INDC(NDS)-0833, 2021). A site's number counts its element's sites in the structure's order.", "Spin–orbit coupling is left out, which can move the gradients at and beside W. In our tests it moved some heavy elements' by next to nothing, and Bi's in Bi₂Se₃ by over half.", "We haven't compared a gradient at W with measurement, so the known error doesn't cover it.", "The remaining notes are on the crystal's structure and ground state.", "In a wide-gap oxide of Ti, V, Nb, Ta, Mo or W, the gap in r²SCAN is typically 0 to 15% below the measured edge of absorption, by our tests.", "With spin–orbit coupling a gap in r²SCAN is usually too narrow, so it needn't be nearer the real one than the gap without."], "caution": "Some of these results are doubtful; see the notes after them.", "structure": {"cell": {"a": 5.742, "c": 14.937}, "sites": [["Sr", "3a", 0, 0, 0], ["Ca", "3a", 0, 0, 0.2203], ["Ca", "3a", 0, 0, 0.7256], ["W", "3a", 0, 0, 0.5159], ["O", "9b", 0.0668, 0.3649, 0.1183], ["O", "9b", 0.0734, 0.6706, 0.2679]], "relaxed_in": "r²SCAN", "starting_structure": "a calculated one from the Alexandria database"}, "values": {"sites": {"Sr": {"Vzz_1e21_V_per_m2": 5.46, "asymmetry": 0.0, "isotope": "87Sr", "quadrupole_coupling_size_MHz": 40.2, "highest_NQR_line_MHz": 6.71}, "Ca1": {"Vzz_1e21_V_per_m2": 4.2, "asymmetry": 0.0, "isotope": "43Ca", "quadrupole_coupling_size_MHz": 4.15, "highest_NQR_line_MHz": 0.889}, "Ca2": {"Vzz_1e21_V_per_m2": 0.037, "asymmetry": 0.0, "isotope": "43Ca", "quadrupole_coupling_size_MHz": 0.036, "highest_NQR_line_MHz": 0.008}, "W": {"Vzz_1e21_V_per_m2": 2.33, "asymmetry": 0.0}, "O1": {"Vzz_1e21_V_per_m2": -1.24, "asymmetry": 0.64, "Vzz_axis": "at 71° to its shortest bond (to W)", "isotope": "17O", "quadrupole_coupling_size_MHz": 0.766, "highest_NQR_line_MHz": 0.215}, "O2": {"Vzz_1e21_V_per_m2": 2.7, "asymmetry": 0.86, "Vzz_axis": "towards a neighbouring W", "isotope": "17O", "quadrupole_coupling_size_MHz": 1.67, "highest_NQR_line_MHz": 0.452}}}, "ground_state": {"method": "r²SCAN", "program": "dft", "energy_above_hull_meV_per_atom": 81, "magnetic_order": "none"}, "notes_on_the_results": {"notes": ["By Löwdin's projections, O1's p orbital along the axis of Vzz holds 1.68 electrons, and the two across it 1.64 each on average; O2's p orbital along the axis of Vzz holds 1.62 electrons, and the two across it 1.69 each on average. These counts move charge from anions to cations, so they compare only between sites with like neighbours, and to about 0.03 electron. In our tests an imbalance of under 0.2 electron followed the gradient poorly.", "Where the asymmetry is near 1, Vzz's sign and axis say little."]}, "run_times": {"this_property": ["r²SCAN single point with electric field gradients (10 atoms, 320 k-points): 12 s on 4 vCPUs (AMD EPYC).", "r²SCAN single point (10 atoms, 320 k-points): 16 s on 4 vCPUs (AMD EPYC).", "Together these used 1.9 vCPU-minutes."]}}